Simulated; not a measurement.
{"title": "HCl splitting its H–Cl bond, from starts over Sr and O, on hydroxylated tetragonal SrTiO₃(001), SrO-ended, with 3.3 OH that bridge two Sr and 3.3 lattice OH per nm²", "sort": "an etchant's dissociation", "process": "chemical etching, by neutral molecules or atoms in a vacuum, with no ions, light or solvent", "equation": "the surface + HCl(g) → Cl (on 2 Sr) + H (on 1 OH), with the surface's Sr104–O116 parted", "notation": "A star marks an atom that is bound to the rest of the solid, a dot a dangling bond, and (g) one molecule or atom in the gas.", "surface": "hydroxylated tetragonal SrTiO₃(001), SrO-ended, with 3.3 OH that bridge two Sr and 3.3 lattice OH per nm².", "molecules": ["HCl, hydrogen chloride"], "series": [{"series": "A molecule parts over two of the surface's atoms (the proton's relay: none; the surface: hydroxylated tetragonal SrTiO₃(001), SrO-ended, with 3.3 OH that bridge two Sr and 3.3 lattice OH per nm²; the atoms to which its halves are drawn: Sr and O)", "what_changes": "the etchant", "here": "HCl"}, {"series": "A molecule parts over two of the surface's atoms (the etchant: HCl; the proton's relay: none; the atoms to which its halves are drawn: a cation and O)", "what_changes": "the surface and its site", "here": "hydroxylated tetragonal SrTiO₃(001), SrO-ended, with 3.3 OH that bridge two Sr and 3.3 lattice OH per nm²; Sr and O"}], "method": {"slab": "The slab was cut from the bulk crystal, with 5 planes, of which the lowest 2 are held. Water was split on it, at places that were sought with the learned potential PET-MAD and ranked in r²SCAN+rVV10. Its back has the same ending, which is held too. For this record DFT relaxed all but the 52 held atoms of the slab's 120 (Sr₂₄Ti₁₆H₁₆O₆₄), in a periodic cell of 11.00 by 11.00 Å at 90° (1.21 nm²) that is 27.5 Å high.", "dft": "Plane-wave PAW DFT, with a cutoff of 540 eV (around which the plane waves fade out), a 2×2 mesh of k-points shifted from Γ by 0.5 and 0.5 of a step, Gaussian smearing of 0.01 eV and a dipole correction. Each gas is one molecule in a box, at the same cutoff. Structures were converged on r²SCAN+rVV10's own forces, to 0.03 eV/Å unless a doubt says otherwise, by our optimiser, in which a learned potential only chooses the next point. Each energy is then a single point with a search for lower electronic states, magnetic ones included. The values in HSE06-D3(BJ), rev-vdW-DF2, RPBE and ωB97M-V are such single points on r²SCAN+rVV10's structures, and not those methods' own minima or saddles. RPBE has no dispersion term, so can put a state that dispersion binds, as it does a large adsorbed molecule, far too high.", "search": "Paths were searched with the potential PET-MAD (PET-MAD-S 1.6, learned from r²SCAN without spin), with D3(BJ) added. From 2 choices of reacting atoms it relaxed 128 poses with the bonds half made, tried to climb from 4 of them to saddles, and drove the bonds from 16 other starts, and found 16 paths, repeats included. One of the lowest paths was then tried in DFT. A lower path, or another reaction altogether, may exist. Any barrier between the gas and the path's start wasn't searched for in DFT. Beside those counts, a second search from 24 new starts, with another learned potential, offered DFT no further path.", "zero_point_terms": "They are harmonic, from the vibrations of 12 atoms at and around the reacting bonds, with all the others held."}, "known_errors": ["This sort of step hasn't been checked against measurements. Where 17 saddles from the same search were set against experiments, mostly for small molecules on silicon and metals, r²SCAN+rVV10's energy from the gas was off by 0.38 eV on average (70% of their mean size), and too low in 16.", "In a random 44 steps with a whole barrier, a harder search from another seed moved that by a mean 0.04 eV (3%), and lowered no highest saddle by over 0.05 eV, but in two it found only a barrier 0.3 or 0.5 eV (5 or 48%) higher. Of eight with a partial or stray path, it lowered one by 1.05 eV (75% of those barriers' mean). Of 11 with no barrier, it gave a saddle in one. ", "Energies are electronic ones, extrapolated to no smearing, with no zero-point, thermal or entropy terms and no spin–orbit coupling. They hold for this slab and coverage, and the slab's size wasn't varied for this case."], "doubts": ["Some of these results are doubtful; see the notes after them."], "reacting_bonds": {"mechanism_searched": "The molecule's Cl is drawn towards Sr, but may end elsewhere. Its H is drawn towards O, but may end elsewhere.", "site_and_mechanism": "over two bonded atoms", "bonds_to_break": ["Cl121–H122"], "pairs_that_the_search_drew_together": ["Sr97–Cl121", "O95–H122"]}, "outcome": "No barrier was found along this path. DFT followed it downhill to the reacted state. It starts 0.26 eV below the reactants apart, with the gas's nearest atom 2.7 Å from one of the surface's.", "values": [{"quantity": "barrier from the path's start to its end", "definition": "No saddle was found, in r²SCAN+rVV10. The other methods didn't test that.", "eV": {"r²SCAN+rVV10": 0.0}}, {"quantity": "reaction energy", "definition": "The energy of the path's end less that of the reactants apart. It's negative where the step releases energy. The product is the minimum in which this path ends, and may not be the lowest.", "eV": {"r²SCAN+rVV10": -1.73, "HSE06-D3(BJ)": -1.81, "rev-vdW-DF2": -1.57, "RPBE": -1.33, "ωB97M-V": -1.75}, "agreement": "The slab's 4 methods with dispersion agree on the sign, and span 0.24 eV, or 14% of r²SCAN+rVV10's value. RPBE, without dispersion, has the same sign as r²SCAN+rVV10.", "zero_point_term_to_add_eV": {"r²SCAN+rVV10": 0.15}}, {"quantity": "reaction energy to the lowest product found", "definition": "The energy of the same bond's splitting, to the lowest product of a separate search over sites and conformers, which a learned potential proposed and DFT relaxed. No path to that product was calculated. This case's series take this value. Its route or site: over two bonded atoms. In it O93 is bonded to H122, Ti88, Sr99, Sr104, Sr101 and Sr97; Cl121 is bonded to Sr104 and Sr97; H122 is bonded to O93.", "eV": {"r²SCAN+rVV10": -2.18, "HSE06-D3(BJ)": -2.22, "rev-vdW-DF2": -1.92, "RPBE": -1.45, "ωB97M-V": -2.15}, "agreement": "The slab's 4 methods with dispersion agree on the sign, and span 0.30 eV, or 14% of r²SCAN+rVV10's value. RPBE, without dispersion, has the same sign as r²SCAN+rVV10."}], "states": {"about": "All of these are r²SCAN+rVV10's, unless a key names another method. An atom's number is its place in the cell, and a bonded neighbour is any atom within about 1.3 times the sum of the covalent radii, which at a saddle can be a mere contact. Energies count from the surface before the step, with any arriving gas far away. Stiff vibrations are the harmonic ones above 1300 cm⁻¹, of the atoms around the reacting bonds alone. A slab's gap and edges are those of the whole thin slab at its k-points, surface states and underside included, so they aren't the material's own. Those points omit Γ, so they can overstate even the slab's gap, and serve only to compare states. Where a molecule has no bound empty level, its LUMO is a state of its box. The dipole is the whole cell's, and is positive where its positive end is on top.", "in_order": [{"state": "the surface before the step", "is": "a minimum", "stiff_vibrations_per_cm": [2691, 2692, 2704], "bonded_neighbours_Å": {"O95": "Ti85 1.85, Sr102 2.55, Sr97 2.56, Sr104 2.83, Sr100 2.83", "Sr97": "8 O at 2.53 to 2.93"}, "bader_charges_e": {"O95": -1.31, "Sr97": 1.63}, "gap_eV": {"r²SCAN+rVV10": 2.67, "HSE06-D3(BJ)": 3.81}, "band_edges_from_the_vacuum_eV": {"r²SCAN+rVV10": {"highest_filled": -4.85, "lowest_empty": -2.18}, "HSE06-D3(BJ)": {"highest_filled": -5.55, "lowest_empty": -1.74}}, "dipole_e_Å": 0.0}, {"state": "the arriving gas", "is": "a molecule of HCl", "lengths_Å": {"Cl121–H122": 1.28}, "stiff_vibrations_per_cm": [2974], "bonded_neighbours_Å": {"Cl121": "H122 1.28", "H122": "Cl121 1.28"}, "bader_charges_e": {"Cl121": -0.29, "H122": 0.29}, "homo_lumo_gap_eV": {"r²SCAN+rVV10": 7.77, "HSE06-D3(BJ)": 8.29}}, {"state": "the path's start", "is": "no minimum, but the point from which DFT's free relaxation began, as the potential's search placed it", "energy_eV": -0.26, "lengths_Å": {"Cl121–H122": 1.29, "Sr97–Cl121": 4.49, "O95–H122": 3.42}}, {"state": "the path's end", "is": "a minimum", "energy_eV": -1.73, "lengths_Å": {"Cl121–H122": 2.0, "Sr97–Cl121": 3.11, "O95–H122": 2.79}, "stiff_vibrations_per_cm": [1358, 2602, 2749, 3006, 3582], "bonded_neighbours_Å": {"O95": "Ti85 1.83, Sr102 2.52, Sr97 2.65, Sr100 2.73, Sr104 2.94", "Sr97": "O113 2.55, O105 2.62, O95 2.65, O91 2.66, O78 2.69, O93 2.72, Cl121 3.11, Sr103 4.30", "Cl121": "Sr104 2.96, Sr97 3.11", "H122": "O116 1.00"}, "bader_charges_e": {"O95": -1.3, "Sr97": 1.65, "Cl121": -0.81, "H122": 0.62, "sum over the atoms from the gas": -0.19}, "gap_eV": {"r²SCAN+rVV10": 2.63, "HSE06-D3(BJ)": 3.77}, "dipole_e_Å": -0.36, "other_bonds_since_the_reactants": "Sr104–Cl121 and O116–H122 formed, and Sr104–O116 parted"}]}, "structures": {"about": "Positions in Å of the reacting groups and the atoms that hold them, with the vacuum along +z. The minima and saddles are r²SCAN+rVV10's. The slab is periodic in its plane, so two bonded atoms may be printed a cell apart.", "the path's start": "Ti85 10.98 0.03 14.44; O95 10.84 0.17 16.28; Sr97 8.29 -0.09 16.31; Sr100 13.65 0.05 16.31; Sr102 11.09 2.72 16.30; Sr104 10.95 -2.65 16.30; O116 12.54 -1.56 18.00; Cl121 9.92 0.33 20.48; H122 10.78 -0.20 19.68", "the path's end": "Ti85 10.98 0.02 14.44; O95 10.99 0.19 16.27; Sr97 8.40 -0.26 16.55; Sr100 13.72 0.13 16.18; Sr102 11.11 2.71 16.31; Sr104 10.91 -2.75 16.25; O116 12.98 -0.94 18.43; Cl121 10.08 -1.55 18.82; H122 11.99 -1.00 18.59"}, "notes_on_the_results": {"doubts": ["This slab is the plain cut of the crystal's low-temperature form, and leaves out any reconstruction of the real face. Its octahedra have turned to tilt mainly about an axis in the plane, unlike the bare slab's. Its indices are the cubic cell's."]}, "run_times": ["search for the step's paths with the learned potential PET-MAD and D3(BJ) (122 atoms): 1,028 s on 16 vCPUs (AMD EPYC).", "starts for a second search with the learned potential PET-MAD and D3(BJ) (122 atoms): 243 s on 8 vCPUs (AMD EPYC).", "searches for saddles and their ends with a learned potential, and not DFT (122 atoms): 9 s on one shared H100.", "r²SCAN+rVV10 relaxation, with the learned potential PET-MAD choosing the steps, 4 runs (120 to 122 atoms): 114 to 223 s each on 16 vCPUs (Intel Xeon).", "r²SCAN+rVV10 single point, with a search for lower electronic states, 6 runs (120 to 122 atoms): 240 to 837 s each on 16 vCPUs (AMD EPYC, Intel Xeon).", "r²SCAN+rVV10 relaxation of a molecule in the DFT code, with the learned potential PET-MAD choosing the steps (2 atoms): 11 s on 8 vCPUs (AMD EPYC).", "r²SCAN+rVV10 single point of a molecule in the DFT code, with a search for lower electronic states (2 atoms): 15 s on 8 vCPUs (AMD EPYC).", "r²SCAN+rVV10 search for saddles and their ends in the DFT code, with the learned potential PET-MAD choosing the steps (122 atoms): 713 s on 16 vCPUs (AMD EPYC 9755).", "search for the lowest product with the learned potential PET-MAD and D3(BJ) (122 atoms): 417 s on 16 vCPUs (AMD EPYC).", "rev-vdW-DF2 single point, with a search for lower electronic states, 3 runs (120 to 122 atoms): 131 to 255 s each on 16 vCPUs (AMD EPYC 9R45, Intel Xeon).", "RPBE single point, with a search for lower electronic states, 3 runs (120 to 122 atoms): 151 to 315 s each on 16 vCPUs (Intel Xeon).", "HSE06-D3(BJ) single point, with a search for lower electronic states, 3 runs (120 to 122 atoms): 1,432 to 4,086 s each on 16 vCPUs (AMD EPYC, Intel Xeon).", "a run of the DFT code that needed more memory, 3 runs (120 to 122 atoms): 1,717 to 3,913 s each on 16 vCPUs (AMD EPYC, Intel Xeon).", "ωB97M-V single point, with a search for lower electronic states, 2 runs (122 atoms): 80 to 106 s each on one H100.", "rev-vdW-DF2 single point of a molecule in the DFT code, with a search for lower electronic states (2 atoms): 12 s on 8 vCPUs (AMD EPYC).", "RPBE single point of a molecule in the DFT code, with a search for lower electronic states (2 atoms): 6 s on 8 vCPUs (AMD EPYC).", "HSE06-D3(BJ) single point of a molecule in the DFT code, with a search for lower electronic states (2 atoms): 14 s on 8 vCPUs (AMD EPYC).", "ωB97M-V single point of a molecule in the DFT code, with a search for lower electronic states (2 atoms): 33 s on 8 vCPUs (AMD EPYC).", "ωB97M-V single point, with a search for lower electronic states (120 atoms): 3,235 s on 32 vCPUs (AMD EPYC).", "r²SCAN+rVV10 force constants by finite differences in the DFT code, 2 runs (120 to 122 atoms): 1,916 to 2,803 s each on 16 vCPUs (AMD EPYC 9755).", "r²SCAN+rVV10 force constants by finite differences in the DFT code (2 atoms): 27 s on 8 vCPUs (AMD EPYC)."]}